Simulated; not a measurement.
{"guest": "C", "face": "NiAl(110)", "about": "C in place of Al, from the face inwards. That bears on whether it gathers at the face of a growing film of NiAl, or is buried in it. The face was cut from the crystal with a = 2.88 Å, with Al and Ni outermost.", "method": "Plane-wave PAW DFT in VASP 6.6.1, with its usual datasets at 450 eV. rev-vdW-DF2 made the structures, from the proposals of the learned potential PET-MAD. RPBE, BEEF-vdW and r²SCAN+rVV10 are single points on those, with all lengths scaled to each one's own lattice. The face is an ideal one, in a small cell with no other defect, and energies are electronic unless they say otherwise. The slab is Al36Ni36, 10.3 Å thick with its lowest 24 atoms held, in a cell of 0.70 nm² by 23.7 Å. Its k-mesh is 3×3 for structures and 4×4 shifted for energies, which are extrapolated from a Gaussian smearing of 0.2 eV, and have a dipole correction. The slab's runs have no spin, and each state was tested for a magnet from one start in rev-vdW-DF2. Against rev-vdW-DF2's, lengths are +1.3% in RPBE, +0.7% in BEEF-vdW, -0.7% in r²SCAN+rVV10. The guest is counted from CH4 less 2 H2, in the gas, and the atom that it replaces from solid Al, which needn't be in equilibrium with this compound.", "search": "One Al atom was replaced in each of 3 of its planes. At each site, PET-MAD relaxed 32 starts up to 1.5 Å off the site, and DFT the lowest one or two that stayed within 2.4 Å of it and left the other atoms on theirs. Any structure in which whole planes of the film had slid was set aside, even if lower, since these values are for the unfaulted film. The guest may be lower between the atoms, on top of the face, or where a neighbour has filled the site, none of which is sought here, and nor is any barrier.", "known_errors": ["Our check against measurements, mostly quoted ones, had only lone atoms in pure metals, with no halogen and only two on a lattice site. It added the interstitials' zero-point energies. For the deepest H's energy against the enthalpy of solution in the bulk, in 14 cases (H), rev-vdW-DF2 was off by a mean 0.11 eV (24% of their mean size), and by 21% in the changes between them, which met our mark. The first figure is 42% in RPBE, 52% in BEEF-vdW and 23% in r²SCAN+rVV10. For the face's state against the deepest, beside the enthalpy of segregation, in 15 cases (C, S, Si and H), rev-vdW-DF2 was off by a mean 0.29 eV (23% of their mean size), and by 56% in the changes between them, which missed our mark. The first figure is 25% in RPBE, 25% in BEEF-vdW and 30% in r²SCAN+rVV10. Those on a lattice site were off by 0.70 eV (50%) and 0.75 eV (79%), against measurements that we had marked beforehand as weak.", "In random samples, the differences between a case's states and tops moved by a mean 0.01 eV (1% of their mean size) and at most 0.10 eV, in 174 cases, with two more k-points each way in rev-vdW-DF2. Lone atoms' formation energies then moved by a mean 0.01 eV (1% of their mean size) and at most 0.14 eV, in 171 cases. The Bader charges' grid wasn't tested.", "Our DFT code, a second code with its own datasets, differed on the energies between states and tops by a mean 0.02 eV (1% of their mean size) and at most 0.14 eV, in 122 cases, and in r²SCAN+rVV10 by a mean 0.02 eV (1% of their mean size) and at most 0.15 eV, in 122 cases. It didn't repeat the formation energies.", "On lattice sites, a larger slab moved those differences in rev-vdW-DF2 by a mean 0.11 eV (13% of their mean size) and at most 0.53 eV, in 18 cases, and the formation energies by a mean 0.09 eV (5% of their mean size) and at most 0.59 eV, in 20 cases.", "Between the atoms, a larger slab moved those differences in rev-vdW-DF2 by a mean 0.08 eV (4% of their mean size) and at most 0.37 eV, in 9 cases, and the formation energies by a mean 0.05 eV (4% of their mean size) and at most 0.20 eV, in 9 cases.", "With three times the starts, on the same potential, 1 of 119 states and 1 of 15 tops were new or over 0.05 eV lower."], "sites": [{"site_under_the_outermost_atoms_Å": 0.0, "the_guest_lies": "beside or over the vacancy, rather than in it", "formation_energy_eV": {"rev-vdW-DF2": 4.54, "RPBE": 4.79, "BEEF-vdW": 4.66, "r²SCAN+rVV10": 4.95, "range": "0.41 eV, 9% of their mean size", "signs": "agree"}, "energy_over_that_at_4.2_Å_eV": {"rev-vdW-DF2": -0.7, "RPBE": -0.75, "BEEF-vdW": -0.82, "r²SCAN+rVV10": -0.83, "range": "0.13 eV, 17% of their mean size", "signs": "agree"}, "in_rev-vdW-DF2": {"move_off_the_site_Å": 1.02, "height_over_the_clean_face's_outermost_atoms_Å": -0.72, "nearest_neighbours_Å": {"Ni": [1.88, 1.88, 1.93, 1.94], "Al": [2.11]}, "bader_charge_e": -1.0, "largest_move_of_a_film_atom_Å": 0.27, "it_and_its_neighbours_Å": "C 0.00 0.00 -0.72; Ni 0.62 1.70 -0.22; Ni 1.56 -0.92 -0.23; Ni -0.29 -1.49 -1.92; Ni -1.16 0.98 -1.92; Al 1.33 0.48 -2.28"}}, {"site_under_the_outermost_atoms_Å": 2.1, "the_guest_lies": "beside or over the vacancy, rather than in it", "formation_energy_eV": {"rev-vdW-DF2": 4.6, "RPBE": 4.97, "BEEF-vdW": 4.9, "r²SCAN+rVV10": 5.04, "range": "0.44 eV, 9% of their mean size", "signs": "agree"}, "energy_over_that_at_4.2_Å_eV": {"rev-vdW-DF2": -0.63, "RPBE": -0.57, "BEEF-vdW": -0.58, "r²SCAN+rVV10": -0.73, "range": "0.16 eV, 25% of their mean size", "signs": "agree"}, "in_rev-vdW-DF2": {"move_off_the_site_Å": 1.23, "height_over_the_clean_face's_outermost_atoms_Å": -1.28, "nearest_neighbours_Å": {"Ni": [1.83, 1.83, 1.9, 1.91], "Al": [2.14]}, "bader_charge_e": -1.0, "largest_move_of_a_film_atom_Å": 0.42, "it_and_its_neighbours_Å": "C 0.00 0.00 -1.28; Ni 0.31 1.55 -0.35; Ni 1.22 -1.00 -0.34; Ni -0.57 -1.60 -2.13; Ni -1.46 0.89 -2.13; Al -1.34 -0.48 0.31"}}, {"site_under_the_outermost_atoms_Å": 4.2, "the_guest_lies": "beside or over the vacancy, rather than in it", "formation_energy_eV": {"rev-vdW-DF2": 5.24, "RPBE": 5.54, "BEEF-vdW": 5.48, "r²SCAN+rVV10": 5.77, "range": "0.53 eV, 10% of their mean size", "signs": "agree"}, "in_rev-vdW-DF2": {"move_off_the_site_Å": 1.08, "height_over_the_clean_face's_outermost_atoms_Å": -3.44, "nearest_neighbours_Å": {"Ni": [1.87, 1.88, 1.89, 1.89], "Al": [2.1]}, "bader_charge_e": -0.98, "largest_move_of_a_film_atom_Å": 0.3, "it_and_its_neighbours_Å": "C 0.00 0.00 -3.44; Ni 1.13 -1.00 -2.33; Ni 0.24 1.49 -2.32; Ni -1.50 0.88 -4.17; Ni -0.62 -1.63 -4.18; Al -1.39 -0.49 -1.95"}}], "doubts": ["Some of these results are doubtful; see the notes after them."], "notes_on_the_results": {"doubts": ["The state at 2.1 Å isn't the lowest that was found. A structure with one of the film's atoms moved by over 1.5 Å lies 0.48 eV lower, in rev-vdW-DF2 on the structures' mesh, and such structures weren't sought for themselves.", "The state at 4.2 Å isn't the lowest that was found. A structure with one of the film's atoms moved by over 1.5 Å lies 0.47 eV lower, in rev-vdW-DF2 on the structures' mesh, and such structures weren't sought for themselves."]}, "run_times": ["rev-vdW-DF2 single points on a crystal at several volumes in VASP, 2 runs (1 to 2 atoms): 364 to 381 s each on 16 vCPUs (AMD EPYC).", "RPBE single points on a crystal at several volumes in VASP, 2 runs (1 to 2 atoms): 19 to 28 s each on 16 vCPUs (AMD EPYC).", "BEEF-vdW single points on a crystal at several volumes in VASP, 2 runs (1 to 2 atoms): 347 to 385 s each on 16 vCPUs (AMD EPYC).", "r²SCAN+rVV10 single points on a crystal at several volumes in VASP, 2 runs (1 to 2 atoms): 86 to 100 s each on 16 vCPUs (AMD EPYC).", "a search with the learned potential PET-MAD, 4 runs (72 atoms): 53 to 173 s each on 16 vCPUs (AMD EPYC).", "rev-vdW-DF2 relaxation of a slab in VASP, with the learned potential PET-MAD choosing the steps, 10 runs (72 atoms): 505 to 1,453 s each on 16 vCPUs (AMD EPYC).", "rev-vdW-DF2 single point on a slab in VASP, with Bader's charges by critic2, 6 runs (72 atoms): 453 to 680 s each on 16 vCPUs (AMD EPYC, Intel Xeon).", "RPBE, BEEF-vdW and r²SCAN+rVV10 single points on a slab in VASP, 4 runs (72 atoms): 2,386 to 4,481 s each on 16 vCPUs (AMD EPYC).", "rev-vdW-DF2 test for spin in VASP, 4 runs (72 atoms): 1,270 to 2,415 s each on 16 vCPUs (AMD EPYC).", "rev-vdW-DF2 relaxation of a molecule, and its single points in four functionals, in VASP, 2 runs (2 to 5 atoms): 132 to 153 s each on 16 vCPUs (AMD EPYC)."]}